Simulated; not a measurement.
{"formula": "V3SI7", "space_group": "Cm", "property": "relaxed structure and formation energy", "method": {"name": "r²SCAN+U+rVV10 (U = 1 eV on V)", "program": "our DFT code", "known_error": "On oxides and halides with a U in our tests, it missed measured formation enthalpies by 0.03 eV per atom and volumes by 2% on average. Its competing phases and elements may have used any of our builds. Put on one zero, their energies agreed within 0.13 meV per atom in nine of ten, but about one magnetic run in fifty ended in another state."}, "notes": ["The values with spin–orbit coupling rest on a further run, with no atom moved and the spins started along c. All the others leave it out. In our tests on six compounds, our DFT code and VASP differed by 0.01 eV per atom on average in the coupling's effect on the formation energy.", "The hull is built from a list of measured and predicted phases of these elements, in the same method. Most of those were relaxed by a learned potential and then loosely by DFT, which in a few left the potential's cell as it was.", "The energies of the metals with a U, and of O₂, F₂ and Cl₂, each have a shift that is fitted to measured formation enthalpies.", "A label such as V1 counts that element's sites, in the structure's order.", "Our list of phases has no other structure of this formula, so none was compared.", "Its two gaps alone don't show whether spin–orbit coupling has inverted the bands.", "In our tests on five chlorides and bromides, the gap in r²SCAN with a U was up to 1.5 eV too narrow.", "With spin–orbit coupling a gap in r²SCAN+U+rVV10 is usually too narrow, unless the bands are inverted, so it needn't be nearer the real one than the gap without.", "r²SCAN+U+rVV10 can choose the wrong magnetic order, or give one to a crystal that really has none.", "With a U, an order of the d orbitals can distort a crystal far more than it really does."], "caution": "Some of these results are doubtful; see the notes after them.", "values": {"formation_energy_eV_per_atom": -0.601, "energy_above_hull_meV_per_atom": 47, "band_gap_eV": 0.59, "gap_is_direct": false, "least_direct_gap_eV": 0.64, "density_g_per_cm3": 5.07, "volume_Å3_per_atom": 31.94, "magnetic_order": "ferromagnetic", "kind_of_order_is_decided_in_this_method": false, "net_moment_μB_per_formula_unit": 6.0, "formation_energy_with_spin_orbit_eV_per_atom": -0.589, "band_gap_with_spin_orbit_eV": 0.29, "dimensions_of_bonding": 2, "is_polar": true, "nearest_neighbours_Å": {"V–S": 2.36, "V–I": 2.75}, "neighbours": {"V1 and V2": "1 S at 2.36 to 2.47 Å and 5 I at 2.75 to 2.89 Å [VSI₅ octahedron, angles 85 to 100°]", "S": "3 V (2 at 2.36 and 1 at 2.47 Å)", "I1, I2, I4 and I5": "2 V at 2.75 to 2.81 Å (81 to 96° apart)", "I3": "3 V (1 at 2.86 and 2 at 2.89 Å)"}, "shortest_distances_of_other_pairs_Å": {"V–V": 3.61}, "lowest_mixture_of_other_formulas": [{"formula": "VI3", "space_group": "P-1", "share_of_atoms": 0.818, "formation_energy_eV_per_atom": -0.585, "structure_is_by_analogy": true}, {"formula": "V3S4", "space_group": "C2/m", "share_of_atoms": 0.159, "formation_energy_eV_per_atom": -1.066, "structure_is_from": "the Materials Project"}, {"formula": "I2", "share_of_atoms": 0.023}], "energy_above_that_mixture_meV_per_atom": 47}, "structure": {"cell": {"a": 13.669, "b": 7.773, "c": 6.614, "beta": 90.55}, "sites": [["V", "2a", 0, 0, 0], ["V", "4b", 0.2395, 0.2319, 0.9951], ["S", "2a", 0.1604, 0, 0.832], ["I", "2a", 0.3302, 0, 0.2534], ["I", "2a", 0.6645, 0, 0.7587], ["I", "2a", 0.8269, 0, 0.2399], ["I", "4b", 0.0799, 0.2464, 0.25], ["I", "4b", 0.4107, 0.2515, 0.7639]], "relaxed_in": "r²SCAN+U+rVV10 (U = 1 eV on V)", "before_relaxation": {"source": "a guess, made by putting other elements into a structure that a learned potential had relaxed, and scaling its cell", "space_group": "P3m1", "cell": {"a": 7.349, "c": 7.162}, "sites": [["V", "3d", 0.1287, 0.8713, 0], ["S", "1a", 0, 0, 0.232], ["I", "1b", "1/3", "2/3", 0.8086], ["I", "3d", 0.5025, 0.4975, 0.2089], ["I", "3d", 0.8332, 0.1668, 0.7449]]}}, "notes_on_the_results": {"notes": ["DFT reaches this structure both by itself and after a learned potential has taken the relaxation's first steps. No distortion of lower symmetry was looked for, except any that an order of spins or orbitals brings, so the crystal may be unstable against one.", "The crystal's relaxation began in space group P3m1 with 11 atoms in the primitive cell, and didn't keep that symmetry.", "Through its 1 S and 5 I, each V shares edges with 4 V.", "The strongest bonds, judged by their lengths, form layers, and the shortest contact between those is I–I at 4.04 Å.", "The formation energy is relative to V's fitted energy, orthorhombic S₈ and solid I₂.", "The magnetic order is undecided, since the states that were compared may fill their orbitals differently.", "Occupations of the d shells' natural orbitals, out of 1 for each spin, with U = 1 eV on V: V2, majority 0.99, 0.98, 0.37, 0.33, 0.24 and minority 0.25, 0.22, 0.09, 0.05 × 2; V1, majority 0.99, 0.98, 0.44, 0.30, 0.22 and minority 0.24, 0.23, 0.09, 0.05 × 2.", "The electrons with a U may settle in several states, and this is the lowest that a search found in this cell. The orbitals with a U have less symmetry than the starting structure, and the atoms were free to follow.", "The band gap is indirect, from Γ to a point near k = (1, 0.21, 0). Both edges of the gap belong to the majority spin. The least direct gap within one spin lies at Γ. Here k is in the reciprocal axes of the conventional cell."]}, "run_times": {"relaxation_and_ground_state": ["The learned potential PET-OMat, first guess at the structure, which DFT may not use (11 atoms): 11 s on 4 vCPUs (AMD EPYC).", "Our DFT code, r²SCAN+U+rVV10 single point, 17 runs (11 atoms): from 15 s (48 k-points, light settings) to 2.8 min (36 k-points, spin-polarised) on 4 vCPUs (Intel Xeon), summing to 13 min.", "Our DFT code, r²SCAN+U+rVV10 single point, 12 runs (spin-polarised): from 9 s (11 atoms, 144 k-points) to 88 s (22 atoms, 24 k-points, light settings) on 16 vCPUs, summing to 6.1 min.", "Our DFT code, r²SCAN+U+rVV10 search for the lowest filling of the orbitals, 3 runs (11 atoms, 9 k-points, spin-polarised, light settings): 37 s to 2.3 min each on 4 vCPUs (Intel Xeon), summing to 3.8 min.", "Our DFT code, r²SCAN+U+rVV10 relaxation, 10 runs (spin-polarised): from 11 s (11 atoms, 150 k-points, 2 steps) to 2.9 min (11 atoms, 80 k-points, 14 steps) on 16 vCPUs, summing to 12 min.", "Our DFT code, r²SCAN+U+rVV10 single point, 2 runs (spin-polarised): 57 s (22 atoms, 32 k-points, light settings) and 97 s (11 atoms, 144 k-points) on 16 vCPUs (Intel Xeon).", "Our DFT code, r²SCAN+U+rVV10 single point with band energies, 3 runs (11 atoms, spin-polarised): from 25 s (32 k-points, bands at 14 k-points) to 60 s (150 k-points, bands at 110 k-points) on 16 vCPUs (Intel Xeon), summing to 2.3 min.", "Our DFT code, r²SCAN+U+rVV10+SOC single point with band energies, 2 runs (11 atoms, 32 k-points): 57 s (bands at 14 k-points) and 1.7 min (with a search for the band edges over many further k-points) on 16 vCPUs (Intel Xeon).", "Together these used 7.9 vCPU-hours."]}}